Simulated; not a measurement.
{"step": "RuH2(PF3)4* + H* → RuH(PF3)4* + H2*", "face": "RuAl(110)", "about": "Part of a network of reactions for the thermal atomic layer deposition of RuAl on itself. The slab was cut from the crystal at rev-vdW-DF2's lattice (a = 2.993 Å), and is 6.3 Å thick, with its lowest 50% of atoms held and Al and Ru outermost. In rev-vdW-DF2 its surface energy is 42% above that of the lowest face that was tried, (100), at chemical potentials midway between those of the film's equilibria with its two neighbouring solids. In rev-vdW-DF2's tests of this slab with Cl, CO and an adatom, a finer k-mesh than the energies' moved an energy of adsorption by up to 0.007 eV (0.4%), a wider cell (where the site was the same) by 0.01 eV (0.6%), and more held layers by 0.05 eV (2.7%), where the percentages are of those energies' mean size. The clean slab has no moment in rev-vdW-DF2, but r²SCAN+rVV10 has a magnetic state that is 1 meV an atom lower, which isn't used.", "method": "Plane-wave PAW DFT in our DFT code. rev-vdW-DF2 made the structures and vibrations, from starts that learned potentials proposed, and r²SCAN+rVV10, optB88-vdW and RPBE are single points on those structures. optB88-vdW is close kin to rev-vdW-DF2, so their agreement shows little, and RPBE has no dispersion, so it binds large fragments too weakly. A star marks what is adsorbed. Each fragment is alone in its cell on a clean face, where a film that grows is crowded and rough. Energies are electronic, with no zero-point energy unless they say so. The slab is Al56Ru56, with its lowest 56 atoms held, in a cell of 1.77 nm² by 25 Å, with a dipole correction. Its k-mesh is 2×2 shifted for structures and 3×3 shifted for energies, which are extrapolated from a Gaussian smearing of 0.2 eV. Each energy had a search for lower electronic states. rev-vdW-DF2's also tested for a magnet, and the other methods have spin only where it found one. Reactants and products are each at their lowest found, and apart, from runs that aren't among those timed here. For a metal complex that any cycle doses, a whole silane, H2, O2, O3 and N2O, that is only among the forms in which it lands from the gas.", "search": "The learned potential PET-MAD began 36 scans and 80 guesses with the bonds half made, and refined the lowest.", "known_errors": ["Against 9 binding energies of H, O and small molecules on Ru, Rh and Ir, derived from measurements, the mean absolute error was 0.33 eV (29% of the mean size) in rev-vdW-DF2, 0.49 (43%) in r²SCAN+rVV10, 0.33 (29%) in optB88-vdW and 0.29 (25%) in RPBE. In rev-vdW-DF2, all of them were too strong. RPBE's error is mostly that of NH₃ and two alkanes, which it binds too weakly or not at all. In rev-vdW-DF2, 7 differences between them of over 0.2 eV (0.61 on average) were 25% off, and 100% had the right sign. So rev-vdW-DF2 missed our pass mark (0.2 eV and 25%, with differences under 50% off and 85% right in sign). Trends between faces are barely tested. No measured case had a halogen, a precursor or a large ligand, or was on Mo or a compound.", "In all 26 whole reactions that were checked against tabulated enthalpies (of metal halides, carbonyls and RuO₄), all four methods put the way from the gaseous precursor to the film too far uphill, by a mean 1.6 to 1.9 eV a molecule (47% to 57% of the mean size). Their spread doesn't show this error, and how it's shared among the steps is unknown.", "A random 162 steps were searched again on PET-MAD alone, about three times as hard and from another seed. In rev-vdW-DF2 its top was over 0.1 eV lower (about 14% of a typical barrier) in 24, and that much higher in 11. Only 10 of the lower ones were converged saddles that lead to the products, and those were at most 0.5 eV lower.", "As a test of the program alone, VASP made r²SCAN+rVV10 single points on the same structures for 1099 steps of smaller fragments without spin. Its barriers differed from our DFT code's by a mean 0.004 eV (0.6% of their mean size), and by at most 0.03."], "outcome": "Its barrier is unknown, which doesn't show that the step is slow. The search with the potential found no path from these reactants to these products.", "reaction_energy_eV": {"rev-vdW-DF2": -1.53, "r²SCAN+rVV10": -1.91, "optB88-vdW": -1.38, "RPBE": -0.73, "range": "1.18 eV, 85% of their mean size (0.53 eV without RPBE)", "signs": "agree"}, "notes": ["RuH2(PF3)4* is taken as it lands from the gas, with no full bond from its Ru to the slab. A form with one may be much lower, and may be the one in which it lands on another face.", "Whatever has over nine atoms other than H is in a wider cell than the rest. Each energy is taken against its own cell's clean slab."], "doubts": ["Some of these results are doubtful; see the notes after them."], "notes_on_the_results": {"doubts": ["RuH2(PF3)4* has a pose 0.10 eV lower in rev-vdW-DF2 that counts as broken, though its Ru–H distance is only 2.06 Å, so its energy depends on where a bond is taken to end."]}, "run_times": ["a search for a fragment's poses with the learned potential PET-MAD (131 atoms): 2,151 s on 16 vCPUs (AMD EPYC).", "a search for a step's saddles with the learned potential PET-MAD (132 atoms): 3,137 s on 16 vCPUs (AMD EPYC)."]}